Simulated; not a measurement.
{"formula": "ZnIn2Se4", "space_group": "Fd-3m", "property": "band gap", "method": {"name": "HSE06, without phonons or spin–orbit coupling, but for the values that name the coupling", "program": "dft", "known_error": "In our tests on 150 semiconductors to which it gave 1 to 4 eV, HSE06 missed the measured gap by 0.3 eV on average, and was up to about 1 eV too narrow in ionic ones."}, "notes": ["HSE06's band edges were sought on its k-mesh, at points where the ground state's bands lie at or near their edges, and where its own levels pointed to a narrower gap. So a place that symmetry doesn't fix is usually taken from those bands, and is only rough.", "In our tests on 16 gaps under 4 eV, HSE06 with the coupling was 0.2 eV narrower than measured on average, and it can be 1 eV narrower in an ionic crystal.", "Coordinates of k are in the reciprocal axes of the conventional cell."], "caution": "The crystal's structure or ground state is in some doubt; see the notes after the results.", "structure": {"origin_choice": 2, "cell": {"a": 11.119}, "sites": [["Zn", "8a", 0.125, 0.125, 0.125], ["In", "16d", 0.5, 0.5, 0.5], ["Se", "32e", 0.2539, 0.2539, 0.2539]], "relaxed_in": "r²SCAN+rVV10", "starting_structure": "a calculated one from the Alexandria database"}, "values": {"band_gap_eV": 1.19, "gap_type": "indirect", "valence_top_at": "near k = (0.55, 0.55, 0)", "conduction_bottom_at": "Γ", "least_direct_gap_eV": 1.32, "least_direct_gap_at": "Γ", "band_gap_with_spin_orbit_eV": 1.13}, "measured": ["Measured on ZnIn2Se4 (defect chalcopyrite, I-4): band gap 1.82 eV (photoelectric).", "Measured on ZnIn2Se4 (phase not stated): band gap 1.82 eV (single crystal, photoelectric measurements).", "Measured on ZnIn2Se4 (alloy, I-42m): smallest direct gap 1.82 eV."], "ground_state": {"method": "r²SCAN+rVV10", "program": "dft", "energy_above_hull_meV_per_atom": 27, "band_gap_eV": 0.81, "magnetic_order": "none"}, "notes_on_the_results": {"notes": ["The gap with spin–orbit coupling is HSE06's, less the 0.06 eV that the coupling takes from the gap in r²SCAN on this structure.", "The remaining notes are on the crystal's structure and ground state.", "The crystal lies 27 meV per atom above another structure of this formula, a measured one (COD 1537376) in space group I-4."]}, "run_times": {"this_property": ["HSE06 single point with band energies (14 atoms, 4×4×4 k-mesh, bands at 1 k-point): 22 s on 16 vCPUs (AMD EPYC).", "r²SCAN single point, 2 runs (14 atoms): 7 s (3×3×3 k-mesh) and 11 s (5×5×5 k-mesh) on 4 vCPUs (Intel Xeon).", "r²SCAN single point with band energies, 2 runs (14 atoms, 4×4×4 k-mesh): 10 s (bands at 9 k-points) and 22 s (bands at 33 k-points) on 4 vCPUs (Intel Xeon).", "r²SCAN+SOC single point with band energies (14 atoms, 4×4×4 k-mesh, with a search for the band edges over many further k-points): 10 s on 16 vCPUs (AMD EPYC).", "Together these used 12 vCPU-minutes.", "Of these, the runs added for a study of the band edges with spin–orbit coupling (methods run: r²SCAN, r²SCAN+SOC) used 6.0 vCPU-minutes.", "A calculation may also rest on runs that weren't added for it."]}}